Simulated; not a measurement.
{"property": "capture of carriers at a defect's level", "host": "diamond", "formula": "C", "space_group": "Fd-3m", "defect": "Be on a site of C next to Ge on a site of C", "symbol": "Be_C–Ge_C", "level": "(0/-1)", "series": ["Capture at the levels of Be_C–Ge_C in diamond", "Capture at the (0/-1) level of Be_C in diamond, alone and with a neighbouring defect", "Capture at the (0/-1) level of Ge_C in diamond, alone and with a neighbouring defect"], "method": "Every value is calculated by DFT, and not measured, in our plane-wave PAW DFT code. Each is under its method's name: the screened hybrid HSE06; DD-r²SCAN, which is r²SCAN with a share of 1/ε∞ = 0.173 of unscreened exact exchange; the middle-range hybrid HISS; or plain r²SCAN, whose gap is too narrow. The cell has 216 sites, on r²SCAN's lattice, with a shifted 2×2×2 k-mesh and smooth cutoffs centred on 390 eV (HSE06, DD-r²SCAN, HISS and r²SCAN). Each charge's start came from a search of many sites, shapes and spins in r²SCAN and HSE06, on an earlier build. HSE06 relaxed those starts. To find two states that a downhill path joins, one charge's structure is then given the other charge and relaxed. Each method relaxed both states at those spins, and followed each along the line through the minima, with closed shells kept unpolarised. Lower electronic states were searched for at both minima's structures, and not at the other points. The points take a looser SCF tolerance than the default, which moved a test's energy by under 0.2 meV. Where the carrier leaves its orbital on the defect, the difference of the two curves is extended as a straight line. Levels have Kumagai and Oba's correction (Phys. Rev. B 89, 195205), and count from that method's own band edges. Cross-sections follow Alkauskas, Yan and Van de Walle (Phys. Rev. B 90, 075202), on each method's anharmonic curves. All take HSE06's electron–phonon coupling with the bands within 26 meV of the edge, uncorrected for the cell's charge, and a point charge's Sommerfeld factor at HSE06's harmonic mean mass. That analysis is by our own code. There is no spin–orbit coupling, dispersion term, vibrational entropy or narrowing of the gap by vibrations.", "lab_check": {"result": "This kind missed most of the marks that were set before it was compared with measurements. Only its levels passed. The figures are HSE06's, mostly for Si, Ge and GaN, and no gate oxide or silicon nitride was checked.", "levels": "Passed in HSE06 and DD-r²SCAN, and missed in the other two. 55 of 57 were found, and missed by 0.13 eV on average (10% of the gap), and by up to 0.67. DD-r²SCAN's missed by 0.13, HISS's by 0.18 and r²SCAN's by 0.28. Differences within a host missed by 0.14 eV, which is 90% of their mean size, though those over 0.2 eV had the right sign in 93% of pairs. The only three in oxides (Ga₂O₃ and ZnO) were all about 0.4 eV too shallow (34 to 71% of their depth). HSE06's gaps of GaN and AlN are 8% too narrow, and the other hybrids' 5 to 16% too wide. Oxides' gaps may be further off.", "relaxation_energies": "Missed. 20 were too large by 0.17 eV on average (53% of the measured mean), as an offset and not a factor, and the other hybrids' were larger still. In GaN about 0.07 eV of that comes from how the measured ones are defined. Changes within a host were good to 28%, and those over 0.1 eV had the right sign in 96% of pairs. Ten phonon energies were 37% too low, largely as they leave out the ions beyond the cell.", "light": "Missed. All 16 energies were too low, by 0.45 eV on average (17%; DD-r²SCAN's missed by 12% and HISS's by 11%) and by up to 1.3 in ZnO, though changes over 0.2 eV within a host all had the right sign. Ten widths in GaN were within 11% on average, but their order was unreliable.", "cross_sections": "Missed badly. 30 of 44 got a value. The 16 that release under three times their relaxation energy were off by a median factor of 10, and by up to 10⁵. The other 14 were off by a median factor of about 6,000, and by up to 10¹⁰ or more, nearly all too low, as were all 7 at attractive centres.", "barriers": "Missed. The cross-sections' own had a value for only 11, which missed by 0.02 eV on average, or as much as their size. Of the 16 classical barriers on the curves, 8 were under 0.1 eV, and the rest were 0.12 to 2.3 eV. So a high barrier or a small cross-section here doesn't show that the real capture is slow."}, "known_error": "A random sample, of 69 levels of 25 defects, was repeated in HSE06 in a cell about twice as large, at one k-point. In gaps over 2 eV the levels moved by 0.3% of the gap on average, the relaxation energies by 1.5% of their mean and the barriers by 5% of theirs. In narrower gaps those were 1.3%, 7% and 27%, the last mostly in a few cases. Cross-sections typically moved under twofold, but at worst by over 10⁵ (in Ge). By the later, fuller set of those repeats, about one in nine distances between the minima, and one in seven Huang–Rhys factors, moved by 10% or more. Searching 26 crossings in all coordinates changed their barriers by about 20% of their mean, and lowered 5 by over 0.1 eV. In a small cell, VASP's HSE06 repeated 172 sums of the two relaxation energies to 0.3% of their mean in the wider gaps, and to 0.5% in the narrower. In one more it ended in another electronic state, and was 55% higher. A barrier that rests on an extended curve is rough. Searching 61 defects again, with three times the random moves, found a lower state at 7 of their 183 stable charges (4%).", "definitions": "Q is the mass-weighted distance along the straight line from the higher charge's minimum (x = 0) to the lower's (x = 1). A charge's relaxation energy is its energy at the other's structure above its own minimum. Its phonon energy is from the cell's curvature along Q about that minimum, and its Huang–Rhys factor counts the phonons in its relaxation. A barrier on the curves is the least classical energy at which the two states meet, with the carrier at its band's edge. Tunnelling or a crossing off the line can make a real activation energy far lower, and a repulsive centre's field adds to it. Marcus's is (released − λ)²/4λ, for the mean relaxation energy λ, where the two are within twofold. A capture is inverted if it releases more than the final charge's relaxation energy. Light's energies are vertical ones, between the level and that band's edge. They're given where they lie in the gap and both charges keep the carrier on the defect, and don't show that it glows. A width is at half height, for a Gaussian. It takes one vibration along the line for all those in the cell, and so is narrower than they would give wherever soft and stiff ones both take part. A cross-section is for direct capture by many phonons alone, into one final structure, and is the coefficient over √(3kT/m), with the density-of-states mass. It leaves out capture through excited or hydrogen-like states, other vibrations, Auger capture and light, so a real one can be far larger. The carrier is taken to be in its band, though many oxides trap holes by themselves. A host's atom between the sites, with an empty site beside it, has sometimes just swung aside by about 1 Å, with its bonds whole. A small v is a vacancy.", "band_gap_eV": {"HSE06": 5.29, "DD-r²SCAN": 5.59, "HISS": 6.02, "r²SCAN": 4.36}, "level_above_valence_band_eV": {"HSE06": 3.63, "DD-r²SCAN": 3.69, "HISS": 3.93, "r²SCAN": 3.07}, "distance_between_the_minima_u½Å": {"HSE06": 1.83, "DD-r²SCAN": 1.87, "HISS": 1.88, "r²SCAN": 1.79}, "longest_move_of_an_atom_Å": {"HSE06": 0.28, "DD-r²SCAN": 0.28, "HISS": 0.28, "r²SCAN": 0.27}, "states": [{"charge": 0, "net_spin_μB": 0, "structure_in_HSE06": "One Ge lies 0.33 Å from a 4-fold site of C, with 6 C at 1.84 to 2.33 Å and 1 Be at 1.99 Å. One Be lies 0.77 Å from a 4-fold site of C, with 6 C at 1.62 to 1.96 Å and 1 Ge at 1.99 Å. Those two atoms are 1.99 Å apart.", "relaxation_energy_eV": {"HSE06": 0.8, "DD-r²SCAN": 0.83, "HISS": 0.88, "r²SCAN": 0.75}, "phonon_energy_meV": {"HSE06": 45, "DD-r²SCAN": 44, "HISS": 45, "r²SCAN": 44}, "Huang_Rhys_factor": {"HSE06": 18.0, "DD-r²SCAN": 19.0, "HISS": 19.0, "r²SCAN": 17.0}}, {"charge": -1, "net_spin_μB": 1, "structure_in_HSE06": "One Ge lies on a 4-fold site of C, with 3 C at 1.80 Å and 1 Be at 1.88 Å. One Be lies 0.49 Å from a 4-fold site of C, with 3 C at 1.61 Å and 1 Ge at 1.88 Å. Those two atoms are 1.88 Å apart.", "relaxation_energy_eV": {"HSE06": 0.86, "DD-r²SCAN": 0.91, "HISS": 0.96, "r²SCAN": 0.8}, "phonon_energy_meV": {"HSE06": 49, "DD-r²SCAN": 50, "HISS": 50, "r²SCAN": 49}, "Huang_Rhys_factor": {"HSE06": 18.0, "DD-r²SCAN": 18.0, "HISS": 19.0, "r²SCAN": 16.0}}], "electron_capture": {"reaction": "Be_C–Ge_C(0) + e⁻ → Be_C–Ge_C(-1)", "centre": "neutral", "energy_released_eV": {"HSE06": 1.66, "DD-r²SCAN": 1.9, "HISS": 2.09, "r²SCAN": 1.28}, "barrier_rests_on_an_extended_curve_in": "HSE06, DD-r²SCAN and HISS", "barrier_on_the_curves_eV": {"r²SCAN": 0.09}, "Marcus's_barrier_eV": {"HSE06": 0.21, "DD-r²SCAN": 0.31, "HISS": 0.37, "r²SCAN": 0.08}, "emitted_light_eV": {"HSE06": 0.8, "DD-r²SCAN": 0.99, "HISS": 1.13, "r²SCAN": 0.48}, "its_width_at_0_K_eV": {"HSE06": 0.45, "DD-r²SCAN": 0.46, "HISS": 0.49}, "absorbed_light_that_frees_the_carrier_eV": {"HSE06": 2.47, "DD-r²SCAN": 2.73, "HISS": 2.97, "r²SCAN": 2.03}, "direct_multiphonon_cross_section_at_300_K_cm²": {"HSE06": 5.7e-17, "DD-r²SCAN": 4.9e-18, "HISS": 1.7e-18, "r²SCAN": 1.4e-15}, "its_range_among_the_hybrids_in_decades": 1.5, "in_HSE06": {"coupling_eV_per_u½Å": 0.05, "coupling_taken_at": "Be_C–Ge_C(-1)", "Sommerfeld_factor_at_300_K": 1.0, "coefficient_at_300_K_cm³_per_s": 9.6e-10, "cross_section_cm²": {"150 K": 2.2e-17, "450 K": 1.5e-16}, "its_activation_energy_near_300_K_eV": 0.05}}, "hole_capture": {"reaction": "Be_C–Ge_C(-1) + h⁺ → Be_C–Ge_C(0)", "centre": "attractive", "energy_released_eV": {"HSE06": 3.63, "DD-r²SCAN": 3.69, "HISS": 3.93, "r²SCAN": 3.07}, "barrier_rests_on_an_extended_curve_in": "r²SCAN", "barrier_on_the_curves_eV": {"HSE06": "over 2.5", "DD-r²SCAN": "over 2.5", "HISS": "over 2.5", "r²SCAN": "over 2.5"}, "Marcus's_barrier_eV": {"HSE06": 2.35, "DD-r²SCAN": 2.29, "HISS": 2.46, "r²SCAN": 1.71}, "emitted_light_eV": {"HSE06": 2.83, "DD-r²SCAN": 2.86, "HISS": 3.05, "r²SCAN": 2.33}, "its_width_at_0_K_eV": {"HSE06": 0.43, "DD-r²SCAN": 0.43, "HISS": 0.45, "r²SCAN": 0.41}, "absorbed_light_that_frees_the_carrier_eV": {"HSE06": 4.49, "DD-r²SCAN": 4.59, "HISS": 4.89, "r²SCAN": 3.87}, "doubts_on_the_cross_section": "In HSE06 the capture releases over three times its relaxation energy, where one vibration gives far too little, and other routes usually take over. An attractive centre often captures much faster through its hydrogen-like states.", "direct_multiphonon_cross_section_at_300_K_cm²": {"HSE06": "under 1e-24", "DD-r²SCAN": "under 1e-24", "HISS": "under 1e-24", "r²SCAN": "under 1e-24"}, "in_HSE06": {"coupling_eV_per_u½Å": 0.039, "coupling_taken_at": "Be_C–Ge_C(0)", "Sommerfeld_factor_at_300_K": 16.0}}, "agreement_between_methods": {"the_level_lies": {"in the gap's upper half": "HSE06, DD-r²SCAN, HISS and r²SCAN"}, "the_lower_barrier_on_the_curves_is": {"the electron's": "HSE06, DD-r²SCAN, HISS and r²SCAN"}, "the_electron's_capture_is": {"inverted": "HSE06, DD-r²SCAN, HISS and r²SCAN"}, "the_hole's_capture_is": {"inverted": "HSE06, DD-r²SCAN, HISS and r²SCAN"}, "range_of_λ_among_the_hybrids_as_percent_of_its_mean": 10}, "atoms_in_HSE06": {"orbital_that_takes_the_carrier": "By Löwdin's projections at x = 0.5 and one k-point, which can make like atoms differ, it has 42% on Ge1 (mostly p), 8% on Be1 (mostly p), 6% on C1 (mostly p), 6% on C3 (mostly p) and 6% on C2 (mostly p), and 3% on the half of the atoms that is furthest from the defect.", "bonds_and_near_distances_that_change_most_Å_from_0_to_-1": ["C8–Be1 1.965 → 2.171", "C7–Be1 1.965 → 2.171", "C9–Be1 1.965 → 2.171", "C1–Ge1 2.327 → 2.513", "C3–Ge1 2.327 → 2.513", "C2–Ge1 2.327 → 2.513"], "columns": "atom | place at x = 0, in Å from the defect's middle | move to x = 1, in Å | moments at x = 0 and 1, in μB", "nearest_atoms": ["Ge1 | -0.57 0.57 -0.57 | -0.10 0.10 -0.10 | 0.00 0.28", "Be1 | 0.57 -0.57 0.57 | -0.16 0.16 -0.16 | 0.00 0.10", "C1 | 1.06 -1.06 -0.90 | 0.04 -0.04 0.03 | 0.00 0.07", "C2 | -0.90 -1.06 1.06 | 0.03 -0.04 0.04 | 0.00 0.07", "C3 | 1.06 0.90 1.06 | 0.04 -0.03 0.04 | 0.00 0.07", "C4 | -1.73 -0.27 -1.73 | -0.03 0.01 -0.03 | 0.00 0.02", "C5 | 0.27 1.73 -1.73 | -0.01 0.03 -0.03 | 0.00 0.02", "C6 | -1.73 1.73 0.27 | -0.03 0.03 -0.01 | 0.00 0.02", "C7 | 1.92 -0.10 1.92 | 0.01 0.00 0.01 | 0.00 0.03", "C8 | 1.92 -1.92 0.10 | 0.01 -0.01 0.00 | 0.00 0.03", "C9 | 0.10 -1.92 1.92 | 0.00 -0.01 0.01 | 0.00 0.03"]}, "curves_in_HSE06": {"columns": "x | Q in u½Å | the cell's energy in eV above its own minimum, of Be_C–Ge_C(0) | of Be_C–Ge_C(-1). Brackets mark a point that the curve leaves out, as one charge's electrons are changing their state there or before it, and a dash one that wasn't obtained.", "points": ["-1.82 | -3.33 | 2.606 | –", "-1.34 | -2.44 | 1.400 | –", "-0.87 | -1.59 | 0.598 | (2.582)", "-0.42 | -0.77 | 0.139 | 1.636", "0.00 | 0.00 | 0.000 | 0.861", "0.25 | 0.46 | 0.050 | 0.500", "0.50 | 0.91 | 0.200 | 0.229", "0.75 | 1.37 | 0.451 | 0.059", "1.00 | 1.83 | 0.804 | 0.000", "1.39 | 2.54 | 1.557 | 0.152", "1.76 | 3.23 | 2.531 | 0.614", "2.14 | 3.91 | 3.751 | 1.411", "2.53 | 4.62 | 5.282 | 2.608"]}, "host_crystal": {"primitive_cell_Å": ["0.0000 1.7799 -1.7799", "-1.7799 -1.7799 0.0000", "0.0000 1.7799 1.7799"], "supercell_matrix": [[-3, 0, 3], [-3, 0, -3], [-3, -6, -3]], "nearest_image_Å": 10.7, "means_over_directions_in_r²SCAN": {"optical_permittivity": 5.78, "static_permittivity": 5.78}, "masses_of_one_band_and_valley_in_HSE06": {"electron": {"density_of_states": 0.48, "harmonic_mean": 0.37}, "hole": {"density_of_states": 0.61, "harmonic_mean": 0.33}}}, "run_times": ["HSE06 relaxation and search for lower electronic states in our DFT code, 3 runs (216 atoms): 21 to 34 s each on one H100.", "HSE06 in our DFT code: both charges' relaxations, the points of both curves, and the searches for lower electronic states (216 atoms): 171 s on one H100.", "HSE06 relaxation of the perfect supercell, and band edges in the primitive cell, in our DFT code (216 atoms): 9 s on one H200.", "HSE06 electron–phonon couplings with the band edges in our DFT code (216 atoms): 107 s on one H100.", "DD-r²SCAN in our DFT code: both charges' relaxations, the points of both curves, and the searches for lower electronic states (216 atoms): 192 s on one H100.", "DD-r²SCAN relaxation of the perfect supercell, and band edges in the primitive cell, in our DFT code (216 atoms): 15 s on one H200.", "HISS in our DFT code: both charges' relaxations, the points of both curves, and the searches for lower electronic states (216 atoms): 203 s on one H100.", "HISS relaxation of the perfect supercell, and band edges in the primitive cell, in our DFT code (216 atoms): 27 s on one H200.", "r²SCAN in our DFT code: both charges' relaxations, the points of both curves, and the searches for lower electronic states (216 atoms): 754 s on 32 vCPUs (Intel Xeon 6975P-C).", "r²SCAN relaxation of the perfect supercell, and band edges in the primitive cell, in our DFT code (216 atoms): 27 s on 32 vCPUs (Intel Xeon)."]}